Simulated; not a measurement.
{"formula": "FrKTe2", "space_group": "P-62m", "property": "electric field gradients and quadrupole couplings", "method": {"name": "r²SCAN+rVV10", "program": "dft", "known_error": "In our tests on 74 crystals, 83 quadrupole couplings of various elements lay typically 10% from the measured ones, and within 25% four times in five, though small ones can be far off."}, "notes": ["The gradients are for atoms at rest. Vzz is the tensor's principal value of largest size. A coupling is the size of eQVzz/h, for the isotope's tabulated quadrupole moment Q (Stone, IAEA, INDC(NDS)-0833, 2021). A site's number counts its element's sites in the structure's order.", "Spin–orbit coupling is left out, which can move the gradients at and beside Te. In our tests it moved some heavy elements' by next to nothing, and Bi's in Bi₂Se₃ by over half.", "We haven't compared a gradient at Fr with measurement, so the known error doesn't cover it.", "The remaining notes are on the crystal's structure and ground state.", "Nearly all the compounds of Fr from which the hull is built are copies of like elements' compounds, so a missing competing phase is likelier than usual.", "Without spin–orbit coupling, a narrow gap in r²SCAN+rVV10 of a compound of Sb, Te, Hg or Tl can be too wide as well as too narrow.", "With spin–orbit coupling a gap in r²SCAN+rVV10 is usually too narrow, so it needn't be nearer the real one than the gap without."], "structure": {"cell": {"a": 9.988, "c": 6.924}, "sites": [["Fr", "3f", 0.3552, 0, 0], ["K", "3g", 0.6812, 0, 0.5], ["Te", "2e", 0, 0, 0.2045], ["Te", "4h", "1/3", "2/3", 0.3001]], "relaxed_in": "r²SCAN+rVV10", "starting_structure": "a guess, made by putting other elements into another crystal's structure, with its cell estimated from like compounds, by learned potentials and a fit to DFT's volumes"}, "values": {"sites": {"Fr": {"Vzz_1e21_V_per_m2": -2.75, "asymmetry": 0.08}, "K": {"Vzz_1e21_V_per_m2": -0.171, "asymmetry": 0.29, "Vzz_axis": "at right angles to c", "isotope": "39K", "quadrupole_coupling_size_MHz": 0.249, "highest_NQR_line_MHz": 0.126}, "Te1": {"Vzz_1e21_V_per_m2": 88.6, "asymmetry": 0.0}, "Te2": {"Vzz_1e21_V_per_m2": 85.0, "asymmetry": 0.0}}}, "ground_state": {"method": "r²SCAN+rVV10", "program": "dft", "energy_above_hull_meV_per_atom": 66, "magnetic_order": "none"}, "run_times": {"this_property": ["r²SCAN+rVV10 single point with electric field gradients (12 atoms, 96 k-points): 85 s on 4 vCPUs (Intel Xeon)."]}}